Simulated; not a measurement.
{"formula": "Na2Be4(B2O5)(BO3)2", "space_group": "P1", "property": "relaxed structure and ground state", "method": {"name": "optB86b-vdW", "program": "VASP 6.6.1", "in_general": "The crystal is relaxed with density functional theory in VASP, a plane-wave PAW code, using optB86b-vdW, a nonlocal van der Waals functional, with spin. DFT starts from a learned potential's guess (PET-MAD or PET-OMat) where that lies near the starting structure, and from the starting structure too where the guess goes far. A few collinear magnetic orders are tried wherever a moment survives, and the relaxation keeps the starting symmetry unless such an order lowers it. All this is at 0 K, for perfectly ordered crystals, without zero-point energy, spin–orbit coupling or a Hubbard U. VASP gives the energies, forces and stresses, and our own optimiser moves the atoms and the cell, with the stress corrected for the finite cutoff."}, "values": {"volume_Å3_per_atom": 9.66, "density_g_per_cm3": 2.47, "formation_energy_eV_per_atom": -2.638, "band_gap_eV": 5.0, "least_direct_gap_eV": 5.0, "magnetic_order": "none"}, "structure": {"cell": {"a": 8.891, "b": 12.733, "c": 15.314, "alpha": 89.98, "beta": 89.99, "gamma": 69.46}, "sites": [["Na", "1a", 0, 0, 0], ["Na", "1a", 0.0109, 0.5001, 0.6636], ["Na", "1a", 0.0214, 0.4374, 0.2034], ["Na", "1a", 0.0269, 0.9563, 0.5316], ["Na", "1a", 0.1121, 0.5478, 0.8996], ["Na", "1a", 0.1218, 0.9871, 0.7616], ["Na", "1a", 0.1269, 0.4706, 0.4355], ["Na", "1a", 0.1813, 0.9132, 0.2973], ["Na", "1a", 0.4733, 0.0342, 0.7959], ["Na", "1a", 0.5249, 0.4878, 0.9358], ["Na", "1a", 0.5251, 0.9699, 0.2612], ["Na", "1a", 0.5268, 0.4184, 0.4014], ["Na", "1a", 0.6214, 0.0027, 0.037], ["Na", "1a", 0.6273, 0.5158, 0.6996], ["Na", "1a", 0.6447, 0.9662, 0.5084], ["Na", "1a", 0.6518, 0.4448, 0.1601], ["Be", "1a", 0.032, 0.7982, 0.8854], ["Be", "1a", 0.0342, 0.2675, 0.0595], ["Be", "1a", 0.0433, 0.2763, 0.5499], ["Be", "1a", 0.0622, 0.7422, 0.3915], ["Be", "1a", 0.0964, 0.1918, 0.8878], ["Be", "1a", 0.1008, 0.6919, 0.0537], ["Be", "1a", 0.1059, 0.1534, 0.3955], ["Be", "1a", 0.1107, 0.6616, 0.5606], ["Be", "1a", 0.2867, 0.303, 0.8043], ["Be", "1a", 0.2992, 0.7807, 0.6351], ["Be", "1a", 0.3075, 0.2573, 0.3073], ["Be", "1a", 0.3123, 0.7745, 0.1446], ["Be", "1a", 0.3308, 0.1849, 0.6441], ["Be", "1a", 0.3324, 0.7044, 0.8074], ["Be", "1a", 0.3327, 0.1818, 0.1354], ["Be", "1a", 0.3583, 0.6535, 0.3007], ["Be", "1a", 0.5319, 0.2848, 0.0608], ["Be", "1a", 0.5379, 0.7943, 0.8961], ["Be", "1a", 0.5452, 0.2562, 0.5538], ["Be", "1a", 0.5492, 0.7584, 0.3881], ["Be", "1a", 0.588, 0.1956, 0.8938], ["Be", "1a", 0.6044, 0.6734, 0.0504], ["Be", "1a", 0.6091, 0.6811, 0.5595], ["Be", "1a", 0.6172, 0.1492, 0.3861], ["Be", "1a", 0.7895, 0.2968, 0.8098], ["Be", "1a", 0.8051, 0.7662, 0.1462], ["Be", "1a", 0.806, 0.7893, 0.6365], ["Be", "1a", 0.8147, 0.2554, 0.3047], ["Be", "1a", 0.8265, 0.7013, 0.8036], ["Be", "1a", 0.8334, 0.1689, 0.137], ["Be", "1a", 0.8348, 0.1929, 0.6461], ["Be", "1a", 0.8538, 0.6571, 0.3113], ["B", "1a", 0.0596, 0.2433, 0.7225], ["B", "1a", 0.0703, 0.7287, 0.7232], ["B", "1a", 0.0775, 0.1974, 0.224], ["B", "1a", 0.0815, 0.7117, 0.2231], ["B", "1a", 0.3005, 0.2519, 0.9729], ["B", "1a", 0.3034, 0.487, 0.0902], ["B", "1a", 0.3096, 0.751, 0.9747], ["B", "1a", 0.3152, 0.9906, 0.938], ["B", "1a", 0.3177, 0.4618, 0.2579], ["B", "1a", 0.3197, 0.976, 0.1074], ["B", "1a", 0.3292, 0.9815, 0.6065], ["B", "1a", 0.3301, 0.206, 0.4729], ["B", "1a", 0.3332, 0.7081, 0.4735], ["B", "1a", 0.3389, 0.9602, 0.4378], ["B", "1a", 0.3439, 0.4932, 0.7614], ["B", "1a", 0.3501, 0.4615, 0.5913], ["B", "1a", 0.5621, 0.7518, 0.723], ["B", "1a", 0.5643, 0.2348, 0.7248], ["B", "1a", 0.5727, 0.2099, 0.2225], ["B", "1a", 0.5886, 0.696, 0.2217], ["B", "1a", 0.7978, -0.0025, 0.8483], ["B", "1a", 0.8073, 0.2409, 0.9741], ["B", "1a", 0.8145, 0.7441, 0.9739], ["B", "1a", 0.8161, 0.4758, 0.5162], ["B", "1a", 0.8178, 0.2223, 0.473], ["B", "1a", 0.8188, 0.9908, 0.6807], ["B", "1a", 0.8206, 0.4581, 0.3508], ["B", "1a", 0.8244, 0.7235, 0.4724], ["B", "1a", 0.8333, 0.9661, 0.1811], ["B", "1a", 0.8384, 0.4934, 0.8468], ["B", "1a", 0.8423, 0.4739, 0.0149], ["B", "1a", 0.8664, 0.9503, 0.3498], ["O", "1a", 0.0026, 0.7158, 0.1453], ["O", "1a", 0.0107, 0.1791, 0.301], ["O", "1a", 0.0143, 0.6932, 0.3004], ["O", "1a", 0.1847, 0.0223, 0.4157], ["O", "1a", 0.2012, 0.5309, 0.5666], ["O", "1a", 0.2056, 0.259, 0.7217], ["O", "1a", 0.2063, 0.5633, 0.0337], ["O", "1a", 0.2114, 0.7504, 0.722], ["O", "1a", 0.2132, 0.0627, 0.8799], ["O", "1a", 0.2151, 0.2254, 0.2231], ["O", "1a", 0.2166, 0.2678, 0.8956], ["O", "1a", 0.2266, 0.2434, 0.0503], ["O", "1a", 0.2278, 0.7279, 0.2257], ["O", "1a", 0.2279, 0.7621, 0.8961], ["O", "1a", 0.2283, 0.7606, 0.0526], ["O", "1a", 0.2422, 0.727, 0.5491], ["O", "1a", 0.2433, 0.2273, 0.5494], ["O", "1a", 0.2446, 0.4781, 0.175], ["O", "1a", 0.2472, 0.2124, 0.3954], ["O", "1a", 0.2472, 0.9132, 0.63], ["O", "1a", 0.2556, 0.4339, 0.7945], ["O", "1a", 0.2571, 0.9807, 0.0219], ["O", "1a", 0.2617, 0.695, 0.396], ["O", "1a", 0.2875, 0.3876, 0.3143], ["O", "1a", 0.3025, 0.9002, 0.1653], ["O", "1a", 0.3544, 0.0562, 0.6627], ["O", "1a", 0.3832, 0.5703, 0.8106], ["O", "1a", 0.3953, 0.0491, 0.1296], ["O", "1a", 0.3956, 0.9713, 0.5217], ["O", "1a", 0.4068, 0.4715, 0.6761], ["O", "1a", 0.4111, 0.5223, 0.282], ["O", "1a", 0.4431, 0.89, 0.3793], ["O", "1a", 0.4471, 0.3848, 0.5352], ["O", "1a", 0.4549, 0.4175, 0.0676], ["O", "1a", 0.4616, 0.2389, 0.9747], ["O", "1a", 0.4681, 0.9258, 0.9151], ["O", "1a", 0.473, 0.7274, 0.9719], ["O", "1a", 0.4807, 0.7558, 0.8005], ["O", "1a", 0.4856, 0.2295, 0.8024], ["O", "1a", 0.489, 0.7057, 0.4745], ["O", "1a", 0.489, 0.2215, 0.1456], ["O", "1a", 0.4952, 0.182, 0.4736], ["O", "1a", 0.4984, 0.2139, 0.648], ["O", "1a", 0.4981, 0.7245, 0.6475], ["O", "1a", 0.5056, 0.1861, 0.2978], ["O", "1a", 0.5088, 0.6955, 0.1446], ["O", "1a", 0.5137, 0.6943, 0.3004], ["O", "1a", 0.6901, 0.5426, 0.0348], ["O", "1a", 0.6926, 0.0647, 0.9074], ["O", "1a", 0.7048, 0.2581, 0.7245], ["O", "1a", 0.7077, 0.7678, 0.722], ["O", "1a", 0.7205, 0.2225, 0.2229], ["O", "1a", 0.718, 0.2614, 0.8987], ["O", "1a", 0.7219, 0.0189, 0.3819], ["O", "1a", 0.7253, 0.554, 0.5735], ["O", "1a", 0.7309, 0.2433, 0.0528], ["O", "1a", 0.733, 0.7545, 0.5475], ["O", "1a", 0.7352, 0.2268, 0.3949], ["O", "1a", 0.7349, 0.7491, 0.8959], ["O", "1a", 0.7399, 0.2242, 0.5508], ["O", "1a", 0.7382, 0.7391, 0.0512], ["O", "1a", 0.743, 0.6977, 0.2219], ["O", "1a", 0.742, -0.0008, 0.7623], ["O", "1a", 0.7458, 0.7285, 0.3942], ["O", "1a", 0.7454, 0.8989, 0.1642], ["O", "1a", 0.751, 0.4634, 0.4341], ["O", "1a", 0.7551, 0.4278, 0.8192], ["O", "1a", 0.7978, 0.3848, 0.2913], ["O", "1a", 0.8102, 0.9125, 0.6224], ["O", "1a", 0.8462, 0.0416, 0.1206], ["O", "1a", 0.8648, 0.5696, 0.7914], ["O", "1a", 0.9005, 0.0606, 0.661], ["O", "1a", 0.9055, 0.4823, 0.9314], ["O", "1a", 0.9066, 0.5253, 0.3303], ["O", "1a", 0.9098, 0.9592, 0.2622], ["O", "1a", 0.9307, 0.3968, 0.0739], ["O", "1a", 0.9509, 0.93, 0.8703], ["O", "1a", 0.97, 0.4087, 0.5363], ["O", "1a", 0.9698, 0.7454, 0.9728], ["O", "1a", 0.9718, 0.216, 0.9727], ["O", "1a", 0.9763, 0.2129, 0.4728], ["O", "1a", 0.9801, 0.8752, 0.4009], ["O", "1a", 0.9828, 0.2419, 0.6448], ["O", "1a", 0.9877, 0.2294, 0.7996], ["O", "1a", 0.9906, 0.688, 0.4741], ["O", "1a", 0.9953, 0.7284, 0.802], ["O", "1a", 1.0003, 0.7066, 0.6483], ["O", "1a", 1.0027, 0.1951, 0.1453]], "relaxed_in": "optB86b-vdW", "starting_structure": "a measured one from the Crystallography Open Database", "before_relaxation": {"space_group": "P1", "cell": {"a": 8.844, "b": 12.735, "c": 15.25, "alpha": 89.93, "beta": 89.99, "gamma": 69.72}, "sites": [["Na", "1a", 0, 0, 0], ["Na", "1a", 0.0025, 0.5098, 0.6592], ["Na", "1a", 0.0174, 0.4469, 0.1992], ["Na", "1a", 0.0224, 0.9625, 0.5289], ["Na", "1a", 0.1113, 0.5504, 0.8976], ["Na", "1a", 0.1203, 0.9934, 0.7582], ["Na", "1a", 0.124, 0.4772, 0.4324], ["Na", "1a", 0.1764, 0.9208, 0.2933], ["Na", "1a", 0.472, 0.0388, 0.7917], ["Na", "1a", 0.5167, 0.4963, 0.934], ["Na", "1a", 0.5195, 0.9737, 0.256], ["Na", "1a", 0.5231, 0.4264, 0.3996], ["Na", "1a", 0.6191, 0.0129, 0.0351], ["Na", "1a", 0.6266, 0.5157, 0.694], ["Na", "1a", 0.6404, 0.9753, 0.5073], ["Na", "1a", 0.6527, 0.4481, 0.1559], ["Be", "1a", 0.0294, 0.8028, 0.8827], ["Be", "1a", 0.0321, 0.2748, 0.0568], ["Be", "1a", 0.0405, 0.2827, 0.5473], ["Be", "1a", 0.0571, 0.751, 0.3886], ["Be", "1a", 0.0942, 0.1981, 0.8851], ["Be", "1a", 0.1, 0.6957, 0.051], ["Be", "1a", 0.1042, 0.1602, 0.3929], ["Be", "1a", 0.1083, 0.6684, 0.5578], ["Be", "1a", 0.2859, 0.3081, 0.802], ["Be", "1a", 0.2971, 0.7875, 0.6321], ["Be", "1a", 0.3056, 0.2641, 0.3047], ["Be", "1a", 0.3092, 0.7814, 0.1414], ["Be", "1a", 0.3294, 0.1906, 0.6412], ["Be", "1a", 0.3289, 0.7095, 0.8042], ["Be", "1a", 0.3299, 0.1873, 0.1324], ["Be", "1a", 0.3536, 0.662, 0.2982], ["Be", "1a", 0.5298, 0.2902, 0.0581], ["Be", "1a", 0.5354, 0.7984, 0.8928], ["Be", "1a", 0.5425, 0.2648, 0.5514], ["Be", "1a", 0.5459, 0.7662, 0.3854], ["Be", "1a", 0.5873, 0.201, 0.8906], ["Be", "1a", 0.6022, 0.6788, 0.0479], ["Be", "1a", 0.6065, 0.6871, 0.557], ["Be", "1a", 0.6148, 0.1574, 0.3841], ["Be", "1a", 0.7879, 0.3041, 0.8077], ["Be", "1a", 0.8017, 0.7743, 0.1429], ["Be", "1a", 0.8032, 0.7953, 0.6339], ["Be", "1a", 0.8116, 0.2641, 0.302], ["Be", "1a", 0.8241, 0.706, 0.8007], ["Be", "1a", 0.8313, 0.1758, 0.1346], ["Be", "1a", 0.8325, 0.1986, 0.643], ["Be", "1a", 0.8495, 0.6652, 0.3087], ["B", "1a", 0.0581, 0.2491, 0.7201], ["B", "1a", 0.0668, 0.736, 0.7201], ["B", "1a", 0.0751, 0.2052, 0.2217], ["B", "1a", 0.0776, 0.719, 0.2201], ["B", "1a", 0.2983, 0.2576, 0.9704], ["B", "1a", 0.3018, 0.4925, 0.0885], ["B", "1a", 0.3069, 0.7564, 0.9718], ["B", "1a", 0.3118, 0.9954, 0.9335], ["B", "1a", 0.3141, 0.4692, 0.2566], ["B", "1a", 0.3169, 0.982, 0.1032], ["B", "1a", 0.3259, 0.9886, 0.6025], ["B", "1a", 0.3265, 0.2142, 0.4708], ["B", "1a", 0.3291, 0.7163, 0.4704], ["B", "1a", 0.3363, 0.9676, 0.4331], ["B", "1a", 0.3386, 0.4991, 0.7599], ["B", "1a", 0.3451, 0.4696, 0.5889], ["B", "1a", 0.56, 0.7553, 0.7199], ["B", "1a", 0.5625, 0.241, 0.722], ["B", "1a", 0.5708, 0.2164, 0.22], ["B", "1a", 0.585, 0.7037, 0.2192], ["B", "1a", 0.7959, 0.003, 0.8471], ["B", "1a", 0.8056, 0.2468, 0.9714], ["B", "1a", 0.8122, 0.749, 0.9709], ["B", "1a", 0.8126, 0.482, 0.5125], ["B", "1a", 0.8151, 0.2298, 0.4704], ["B", "1a", 0.8161, 0.9964, 0.678], ["B", "1a", 0.8167, 0.4661, 0.3471], ["B", "1a", 0.8209, 0.7303, 0.4698], ["B", "1a", 0.83, 0.973, 0.179], ["B", "1a", 0.8353, 0.499, 0.8435], ["B", "1a", 0.8389, 0.4804, 0.0116], ["B", "1a", 0.8614, 0.9582, 0.3486], ["O", "1a", 0, 0.7215, 0.1423], ["O", "1a", 0.0072, 0.1879, 0.2985], ["O", "1a", 0.0105, 0.701, 0.2976], ["O", "1a", 0.1843, 0.0297, 0.4107], ["O", "1a", 0.1979, 0.5389, 0.5634], ["O", "1a", 0.2043, 0.2634, 0.7195], ["O", "1a", 0.2068, 0.5687, 0.0318], ["O", "1a", 0.2081, 0.7584, 0.719], ["O", "1a", 0.2094, 0.0693, 0.8768], ["O", "1a", 0.2144, 0.2308, 0.2205], ["O", "1a", 0.2153, 0.273, 0.893], ["O", "1a", 0.2244, 0.2505, 0.0481], ["O", "1a", 0.2242, 0.735, 0.2226], ["O", "1a", 0.2254, 0.768, 0.8933], ["O", "1a", 0.2256, 0.7662, 0.0497], ["O", "1a", 0.2391, 0.735, 0.5465], ["O", "1a", 0.2398, 0.2351, 0.5467], ["O", "1a", 0.2416, 0.4859, 0.1728], ["O", "1a", 0.2447, 0.2201, 0.3927], ["O", "1a", 0.2468, 0.9201, 0.6258], ["O", "1a", 0.2545, 0.4376, 0.7924], ["O", "1a", 0.2555, 0.9848, 0.0178], ["O", "1a", 0.2571, 0.7049, 0.3931], ["O", "1a", 0.285, 0.3937, 0.311], ["O", "1a", 0.2996, 0.9064, 0.1613], ["O", "1a", 0.3532, 0.0625, 0.658], ["O", "1a", 0.3751, 0.5769, 0.8082], ["O", "1a", 0.3909, 0.0552, 0.1254], ["O", "1a", 0.3922, 0.9803, 0.5174], ["O", "1a", 0.4007, 0.4792, 0.6742], ["O", "1a", 0.4037, 0.5311, 0.2819], ["O", "1a", 0.4402, 0.8964, 0.3763], ["O", "1a", 0.4438, 0.3934, 0.5339], ["O", "1a", 0.452, 0.4222, 0.0659], ["O", "1a", 0.46, 0.2443, 0.972], ["O", "1a", 0.4625, 0.9301, 0.9092], ["O", "1a", 0.4704, 0.7326, 0.9692], ["O", "1a", 0.4804, 0.7574, 0.7976], ["O", "1a", 0.4844, 0.235, 0.7996], ["O", "1a", 0.4855, 0.713, 0.4713], ["O", "1a", 0.4882, 0.2256, 0.1429], ["O", "1a", 0.4914, 0.1917, 0.4707], ["O", "1a", 0.4961, 0.2211, 0.645], ["O", "1a", 0.4957, 0.7302, 0.6441], ["O", "1a", 0.5042, 0.1928, 0.2956], ["O", "1a", 0.5056, 0.7025, 0.1416], ["O", "1a", 0.51, 0.7018, 0.2974], ["O", "1a", 0.6881, 0.5491, 0.0326], ["O", "1a", 0.69, 0.071, 0.9044], ["O", "1a", 0.7025, 0.2645, 0.7218], ["O", "1a", 0.7059, 0.7716, 0.7191], ["O", "1a", 0.7174, 0.2304, 0.22], ["O", "1a", 0.7169, 0.267, 0.8955], ["O", "1a", 0.72, 0.0286, 0.382], ["O", "1a", 0.722, 0.5607, 0.5693], ["O", "1a", 0.7288, 0.2491, 0.05], ["O", "1a", 0.7309, 0.7604, 0.5451], ["O", "1a", 0.7321, 0.2351, 0.3921], ["O", "1a", 0.7324, 0.755, 0.8931], ["O", "1a", 0.7364, 0.2334, 0.5482], ["O", "1a", 0.7355, 0.7455, 0.0484], ["O", "1a", 0.7384, 0.7074, 0.2192], ["O", "1a", 0.7413, 0.0055, 0.7604], ["O", "1a", 0.7425, 0.7351, 0.3914], ["O", "1a", 0.745, 0.9058, 0.1601], ["O", "1a", 0.7489, 0.4701, 0.4306], ["O", "1a", 0.753, 0.4337, 0.8154], ["O", "1a", 0.7941, 0.3926, 0.2882], ["O", "1a", 0.806, 0.9188, 0.6212], ["O", "1a", 0.8453, 0.0487, 0.1197], ["O", "1a", 0.8631, 0.5754, 0.7892], ["O", "1a", 0.8957, 0.0671, 0.6572], ["O", "1a", 0.9011, 0.4884, 0.9285], ["O", "1a", 0.9014, 0.5335, 0.3259], ["O", "1a", 0.903, 0.9671, 0.2608], ["O", "1a", 0.9279, 0.4038, 0.0701], ["O", "1a", 0.9465, 0.9344, 0.8699], ["O", "1a", 0.9655, 0.4145, 0.534], ["O", "1a", 0.9684, 0.7486, 0.9699], ["O", "1a", 0.9691, 0.2234, 0.9701], ["O", "1a", 0.9747, 0.2181, 0.4702], ["O", "1a", 0.9746, 0.883, 0.3982], ["O", "1a", 0.9812, 0.247, 0.6426], ["O", "1a", 0.9853, 0.236, 0.7972], ["O", "1a", 0.9874, 0.6957, 0.471], ["O", "1a", 0.9923, 0.7348, 0.799], ["O", "1a", 0.9978, 0.714, 0.645], ["O", "1a", 0.9995, 0.2037, 0.1427]]}}, "measured": ["The calculation began from the structure of COD 4121298 (Journal of the American Chemical Society, 2013, doi:10.1021/ja410543w)."], "notes_on_the_results": {"notes": ["Relaxed Na₂Be₄(B₂O₅)(BO₃)₂: space group P1, 168 atoms in the primitive cell, 9.66 Å³ per atom, 2.47 g/cm³", "Neighbours: Na1 has 7 O (3 at 2.24 to 2.28 and 4 at 2.70 to 3.12 Å) and 2 Be at 3.00 and 3.04 Å [3 more O at 3.28 to 3.37 Å]. Na2 has 7 O at 2.34 to 3.08 Å and 1 Be at 2.96 Å [2 more O at 3.40 to 3.41 Å]. Na3 has 6 O (3 at 2.26 to 2.30 and 3 at 2.66 to 2.80 Å) [1 more O at 3.27 Å]. Na4 and Na13 have 6 O at 2.31 to 3.00 Å [more O from 3.10 Å]. Na5 has 7 O (3 at 2.24 to 2.32 and 4 at 2.63 to 2.87 Å) [1 more O at 3.24 Å]. Na6 has 7 O (4 at 2.33 to 2.53 and 3 at 2.90 to 2.95 Å) [2 more O at 3.33 to 3.38 Å]. Na7 has 7 O (5 at 2.33 to 2.67 and 2 at 3.07 to 3.14 Å) and 1 Be at 3.06 Å [3 more O at 3.37 to 3.39 Å]. Na8 has 6 O at 2.27 to 2.57 Å [1 more O at 3.02 Å]. Na9 has 6 O at 2.27 to 2.72 Å [2 more O at 3.22 to 3.28 Å]. Na10 has 7 O at 2.33 to 3.05 Å [2 more O at 3.36 to 3.46 Å]. Na11 has 6 O (3 at 2.31 to 2.37 and 3 at 2.75 to 2.85 Å) [2 more O at 3.38 Å]. Na12 has 5 O at 2.26 to 2.65 Å [1 more O at 2.85 Å]. Na14 has 7 O (3 at 2.24 to 2.25 and 4 at 2.62 to 3.13 Å) and 2 Be at 2.97 and 3.14 Å [1 more O at 3.26 Å]. Na15 has 5 O (3 at 2.20 to 2.24 and 2 at 2.60 to 2.65 Å) [1 more O at 3.05 Å]. Na16 has 8 O (3 at 2.37 to 2.38 and 5 at 2.68 to 3.00 Å) [2 more O at 3.50 to 3.60 Å]. Be1 to Be32 have 4 O at 1.58 to 1.70 Å [BeO₄ tetrahedron, angles 104 to 118°]. B1 to B32 have 3 O at 1.36 to 1.42 Å. O1 to O3, O11, O12, O14, O17, O23, O38, O40, O41, O43, O47, O51, O59 to O62, O64, O81, O83 and O88 have 1 B at 1.37 to 1.39 Å and 2 Be at 1.62 to 1.68 Å. O4, O21, O25, O31, O36, O54, O55, O67 to O70 and O76 have 1 B at 1.36 to 1.37 Å, 1 Be at 1.59 to 1.61 Å and 2 Na (1 at 2.23 to 2.37 and 1 at 2.56 to 2.86 Å). O5, O9, O20, O28, O32, O34, O48, O65, O72, O74, O77, O78 and O82 have 1 B at 1.36 to 1.37 Å, 1 Be at 1.58 to 1.61 Å and 2 Na at 2.28 to 2.57 Å. O6, O8, O15, O16, O19, O35, O37, O46, O50, O52, O53, O56 and O84 have 1 B at 1.37 to 1.39 Å, 2 Be at 1.63 to 1.68 Å and 1 Na at 2.84 to 3.14 Å. O7, O26 and O33 have 1 B at 1.36 Å, 1 Be at 1.59 to 1.61 Å and 2 Na (1 at 2.25 to 2.27 and 1 at 2.94 to 3.07 Å). O10, O13, O39, O42, O44, O45, O57, O58, O79, O80 and O85 to O87 have 1 B at 1.38 to 1.39 Å, 2 Be at 1.64 to 1.70 Å and 1 Na at 2.49 to 2.75 Å. O18, O22, O29, O30, O63, O66, O73 and O75 have 2 B at 1.40 to 1.42 Å (128 to 138° apart) and 1 Na at 2.20 to 2.34 Å. O24, O27, O49 and O71 have 1 B at 1.36 to 1.38 Å, 1 Be at 1.60 to 1.61 Å and 3 Na (1 at 2.31 to 2.36 and 2 at 2.65 to 2.93 Å). The shortest Be–Be distance is 2.74 Å, Na–B 2.75 Å, Na–Be 2.92 Å and Na–Na 3.32 Å.", "DFT ends in this structure both from the starting structure and from a learned potential's guess.", "Formation energy: −2.638 eV per atom, from bcc Na (space group Im-3m), hcp Be (space group P6_3/mmc), α-rhombohedral B (space group R-3m) and O₂ molecules.", "Magnetism: no moments survive from a start with parallel spins.", "Band gap (optB86b-vdW): 5.00 eV, direct, at Γ."]}, "run_times": {"this_calculation": ["The learned potential PET-MAD, first guess at the structure, which DFT may not use (168 atoms): 5.6 min on 4 vCPUs (AMD EPYC).", "VASP, optB86b-vdW single point, 3 runs (168 atoms): from 32 min (4 k-points, spin-polarised, light settings) to 61 min (12 k-points) on 32 vCPUs (AMD EPYC), summing to 2.1 h.", "The learned potential PET-OMat, finite-difference Hessian to precondition DFT's relaxation, 2 runs (168 atoms): 4.9 min each on 4 vCPUs (Intel Xeon).", "VASP, optB86b-vdW relaxation, 2 runs (168 atoms, 4 k-points): 1.8 h (5 steps) and 3.7 h (7 steps) on 32 vCPUs (AMD EPYC).", "VASP, optB86b-vdW single point with band energies (168 atoms, 8 k-points, bands at 51 k-points): 3.6 h on 32 vCPUs (AMD EPYC).", "Together these used 357 vCPU-hours."]}}